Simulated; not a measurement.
{"formula": "CrPu(BO3)2", "space_group": "R-3", "property": "relaxed structure and formation energy", "method": {"name": "r²SCAN+U (U = 1 eV on Cr)", "program": "dft", "known_error": "On oxides and halides with a U in our tests, it missed measured formation enthalpies by 0.03 eV per atom and volumes by 1% on average."}, "notes": ["A learned potential took the relaxation's first steps, and DFT finished it. No distortion of lower symmetry was looked for, except any that an order of spins or orbitals brings, so the crystal may be unstable against one.", "The values with spin–orbit coupling rest on a further run, with no atom moved and the spins started along c. All the others leave it out. With Pa to Cm we haven't tested the coupling's effect on the formation energy against measurement, and it can differ much between functionals and between programs.", "The hull is built from a list of measured and predicted phases of these elements, in the same method. Most of those were relaxed by a learned potential and then loosely by DFT, which in a few left the potential's cell as it was.", "The energies of the metals with a U, and of O₂, F₂ and Cl₂, each have a shift that is fitted to measured formation enthalpies.", "The density takes Pu's mass number as 244.", "Our list of phases has no other structure of this formula, so none was compared.", "A partly filled 5f shell has several states in r²SCAN, and a calculation can end in one that is up to 0.1 eV per atom above the lowest, with another gap and another ranking of the magnetic orders.", "The moments on plutonium are the spins alone, without the orbital moment, which opposes the spin and is usually as large or larger. The real moments on plutonium, and their order, may be quite different, or they may vanish. With five 5f electrons plutonium's real moment is about 1 μB at most, and with six it is zero, so a larger spin here doesn't mean a larger real moment.", "Plutonium has no stable isotope, so this crystal is radioactive.", "With spin–orbit coupling a gap in r²SCAN+U is usually too narrow, so it needn't be nearer the real one than the gap without.", "r²SCAN+U can choose the wrong magnetic order, or give one to a crystal that really has none."], "structure": {"cell": {"a": 4.799, "c": 16.199}, "sites": [["Cr", "3a", 0, 0, 0], ["Pu", "3b", 0, 0, 0.5], ["B", "6c", 0, 0, 0.2639], ["O", "18f", 0.0301, 0.4008, 0.4064]], "relaxed_in": "r²SCAN+U (U = 1 eV on Cr)", "before_relaxation": {"source": "a calculated one from the Alexandria database", "space_group": "R-3", "cell": {"a": 4.857, "c": 16.239}, "sites": [["Cr", "3a", 0, 0, 0], ["Pu", "3b", 0, 0, 0.5], ["B", "6c", 0, 0, 0.2619], ["O", "18f", 0.0328, 0.3995, 0.4082]]}}, "values": {"formation_energy_eV_per_atom": -2.883, "energy_above_hull_meV_per_atom": 10, "band_gap_eV": 0.93, "gap_is_direct": true, "least_direct_gap_eV": 0.93, "density_g_per_cm3": 6.38, "volume_Å3_per_atom": 10.77, "magnetic_order": "ferromagnetic", "kind_of_order_is_decided_in_this_method": true, "net_moment_μB_per_formula_unit": 8.0, "formation_energy_with_spin_orbit_eV_per_atom": -2.863, "band_gap_with_spin_orbit_eV": 0.5, "dimensions_of_bonding": 3, "is_polar": false, "nearest_neighbours_Å": {"B–O": 1.38, "Cr–O": 2.0, "Pu–O": 2.4}, "neighbours": {"Cr": "6 O at 2.00 Å [CrO₆ octahedron]", "Pu": "6 O at 2.40 Å [PuO₆ octahedron, angles 84 to 96°]", "B": "3 O at 1.38 Å", "O": "1 B at 1.38 Å, 1 Cr at 2.00 Å (B–O–Cr 124°) and 1 Pu at 2.40 Å"}, "shortest_distances_of_other_pairs_Å": {"Cr–Pu": 3.87}, "lowest_mixture_of_other_formulas": [{"formula": "CrBO3", "space_group": "R-3c", "share_of_atoms": 0.5, "formation_energy_eV_per_atom": -2.55, "structure_is_from": "the Materials Project"}, {"formula": "PuBO3", "space_group": "Cmcm", "share_of_atoms": 0.5, "formation_energy_eV_per_atom": -3.235, "structure_is_from": "OQMD"}], "energy_above_that_mixture_meV_per_atom": 10}, "notes_on_the_results": {"notes": ["Through its 6 O, Cr shares corners with 6 Pu and 6 B. Through its 6 O, Pu shares corners with 6 Cr and 6 B. Through its 3 O, B shares corners with 3 Cr and 3 Pu.", "The formation energy is relative to Cr's fitted energy, distorted δ-Pu (not its usual form, antiferromagnetic in r²SCAN, unlike the real metal), α-rhombohedral B and O₂'s fitted energy.", "Occupations of the d shells' natural orbitals, out of 1 for each spin, with U = 1 eV on Cr: Cr, majority 0.98 × 3, 0.30 × 2 and minority 0.22 × 2, 0.08, 0.07 × 2.", "The band gap is direct, at a point near k = (0.24, 0.09, 1.24). Both edges of the gap belong to the majority spin. The valence bands are as high at the zone-boundary point k = (0.5, 0, 0.5), to within 0.01 eV. r²SCAN puts the filled 5f levels of plutonium too high and the empty ones too low, so the real gap may be much wider than r²SCAN's, as it was by 1.5 to 2 eV in our tests of three dioxides. Here k is in the reciprocal axes of the conventional cell."]}, "run_times": {"relaxation_and_ground_state": ["The learned potential PET-OMat, first guess at the structure, which DFT may not use (10 atoms): 9 s on 4 vCPUs (Intel Xeon).", "r²SCAN+U single point, 4 runs (spin-polarised): from 14 s (10 atoms, 128 k-points, light settings) to 40 s (20 atoms, 64 k-points, light settings) on 4 vCPUs (Intel Xeon), summing to 85 s.", "r²SCAN+U single point, 8 runs (spin-polarised): from 15 s (20 atoms, 64 k-points, light settings) to 5.8 min (40 atoms, 128 k-points) on 16 vCPUs (Intel Xeon), summing to 11 min.", "r²SCAN+U relaxation, 2 runs (spin-polarised): 32 s (10 atoms, 196 k-points, 7 steps) and 7.1 min (20 atoms, 256 k-points, 6 steps) on 16 vCPUs (Intel Xeon).", "r²SCAN+U single point with band energies, 2 runs (10 atoms, 8×8×8 k-mesh, spin-polarised): 22 s (bands at 247 k-points) and 23 s (bands at 64 k-points) on 16 vCPUs (Intel Xeon).", "r²SCAN+U single point with band energies (10 atoms, 128 k-points, bands at 15 k-points, spin-polarised): 55 s on 4 vCPUs (Intel Xeon).", "r²SCAN+U+SOC single point with band energies, 2 runs (10 atoms, 128 k-points): 32 s (bands at 15 k-points) and 82 s (with a search for the band edges over many further k-points) on 16 vCPUs (Intel Xeon).", "Together these used 5.8 vCPU-hours."]}}